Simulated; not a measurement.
{"material": "amorphous Mg₀.₇Be₀.₃O₁ on 4H-SiC", "family": "amorphous insulators on GaN and silicon carbide", "design": {"channel": "4H-SiC", "host": "Mg", "guest": "Be", "share": 0.3, "nitrogen": 0}, "what": "one cell of amorphous Mg₀.₇Be₀.₃O₁", "formula": "Be21Mg49O70", "method": "Quenched from the melt with the learned potential PET-MAD, which also gave the vibrations, and relaxed with its cell in r²SCAN (our DFT code). The gap with vibrations is from one snapshot, so its difference from the gap at rest is noisy. A gap is at Γ. It passes over one filled level for every 20 anions, and up to as many empty ones that are spread over fewer than ten atoms. The optical permittivity is from r²SCAN in VASP.", "check_against_measurements": {"summary": "Barriers for holes were compared with 18 photoemission values from three groups, mostly of simple oxides on GaN. A change of insulator within one group's values was 0.63 eV off, against 1.03 eV for predicting no change, but among the metal oxides alone it was hardly better than predicting no change. Barriers for electrons failed the same check (1.6 eV off, no better than no change), and oxynitrides, the interface's own dipole and the other properties are unchecked.", "properties": {"barrier for holes": {"bar": "missed, with an error in a change of 0.63 eV, where 0.5 was allowed and predicting no change gives 1.03", "least_change_taken_as_resolved": "0.65 eV"}}, "failed": {"barrier for electrons": "an error in a change of 1.63 eV, against a bar of 0.50 and 1.60 for predicting no change"}}, "known_limit": "Against 12 measured cases on GaN and SiC, ten of this method's conduction edges were within about 0.8 eV, as often high as low. MgO's was about 3 eV too low, and that of an oxide of Al and Ti 1.5 eV too high. So a change in the barrier for electrons between insulators was no better than predicting none.", "caveats": ["By our own rule, a cell is partly crystallised if its cations' strongest Bragg peak is over half a perfect crystal's. Glassy ones have 0.15 to 0.4 of it, and some lie between.", "The hybrid's gaps of these glasses can miss those of real films by about 2 eV either way. Silica's is 9.9 eV against a measured 8.9 (Afanas'ev and Stesmans, 2000), and MgO's barriers on GaN are 2.3 eV for holes and 0.1 for electrons, against a measured 1.2 and 2.8 (Supardan and colleagues, 2019)."], "quench_ps": 14.1, "partly_crystallised": false, "density_g_cm3": 2.741, "optical_permittivity_zz": 2.766, "gap_ev": {"r2scan": 3.854, "hse06": 4.859, "dielectric_dependent_pbe0": 6.656, "dielectric_dependent_pbe0_with_vibrations": 6.29}, "cations": {"Be": {"anions_around": 3.429, "median_bond_angstrom": 1.59}, "Mg": {"anions_around": 4.673, "median_bond_angstrom": 2.022}}, "largest_force_left_ev_angstrom": 0.06, "structure_from_learned_potential": {"lattice_angstrom": [[11.527, 0.0, 0.0], [0.0, 11.527, 0.0], [0.0, 0.0, 11.527]], "sites_fractional": [["Mg", 0.7588, 0.5564, 0.561], ["Be", 0.903, 0.3623, 0.3184], ["O", 0.5356, 0.696, 0.4981], ["O", 0.0658, 0.9522, 0.0906], ["Mg", 0.9629, 0.3494, 0.566], ["Mg", 0.8926, 0.6191, 0.2704], ["Be", 0.5003, 0.9586, 0.8069], ["Mg", 0.903, 0.4288, 0.0909], ["O", 0.8276, 0.9536, 0.0646], ["O", 0.5194, 0.5435, 0.2742], ["O", 0.0044, 0.1712, 0.9709], ["Mg", 0.9806, 0.0761, 0.6682], ["O", 0.9222, 0.838, 0.2432], ["O", 0.3571, 0.4462, 0.6597], ["O", 0.1422, 0.5572, 0.5831], ["O", 0.849, 0.3031, 0.4318], ["O", 0.5357, 0.0836, 0.8594], ["Mg", 0.3165, 0.2042, 0.332], ["Mg", 0.4766, 0.8404, 0.6064], ["Mg", 0.6116, 0.8354, 0.1126], ["Be", 0.8773, 0.7563, 0.4583], ["O", 0.6288, 0.9228, 0.7473], ["Be", 0.5887, 0.6539, 0.6176], ["O", 0.4536, 0.245, 0.0212], ["Mg", 0.001, 0.6292, 0.6075], ["O", 0.3755, 0.2085, 0.689], ["Mg", 0.1981, 0.4537, 0.4657], ["Mg", 0.6391, 0.3316, 0.926], ["O", 0.1347, 0.3244, 0.564], ["Be", 0.1972, 0.3844, 0.1684], ["Mg", 0.608, 0.7808, 0.8356], ["O", 0.5977, 0.1304, 0.6508], ["O", 0.8189, 0.8765, 0.4675], ["Be", 0.0803, 0.5133, 0.2703], ["Mg", 0.3973, 0.7017, 0.4076], ["Mg", 0.2285, 0.6286, 0.1184], ["Mg", 0.3167, 0.1699, 0.0797], ["O", 0.5218, 0.9841, 0.1165], ["Be", 0.5198, 0.5792, 0.0131], ["Mg", 0.2519, 0.9889, 0.7753], ["Mg", 0.7342, 0.5979, 0.0189], ["Be", 0.8111, 0.2169, 0.7605], ["Mg", 0.5688, 0.1164, 0.0231], ["O", 0.5353, 0.6841, 0.0929], ["Mg", 0.7871, 0.9262, 0.3031], ["Be", 0.8229, 0.8376, 0.9917], ["Mg", 0.1151, 0.8107, 0.9993], ["O", 0.8872, 0.2912, 0.2043], ["O", 0.4615, 0.8608, 0.8941], ["O", 0.8947, 0.4922, 0.6271], ["Mg", 0.1518, 0.016, 0.2186], ["O", 0.0761, 0.6412, 0.2264], ["O", 0.7927, 0.5408, 0.1654], ["Be", 0.943, 0.9097, 0.1302], ["O", 0.5042, 0.3555, 0.809], ["O", 0.5874, 0.9281, 0.4911], ["O", 0.4296, 0.5695, 0.9205], ["Mg", 0.4592, 0.4552, 0.5109], ["O", 0.231, 0.1006, 0.4513], ["Mg", 0.6122, 0.3157, 0.6652], ["Mg", 0.1624, 0.447, 0.9558], ["Mg", 0.2942, 0.9368, 0.4387], ["Mg", 0.8842, 0.4311, 0.7872], ["Mg", 0.041, 0.2333, 0.1477], ["O", 0.7794, 0.0976, 0.8081], ["O", 0.2797, 0.7971, 0.0501], ["O", 0.7112, 0.7665, 0.9735], ["O", 0.8563, 0.5088, 0.9396], ["O", 0.3173, 0.0289, 0.1755], ["Mg", 0.0645, 0.2471, 0.8205], ["O", 0.137, 0.6292, 0.9571], ["Mg", 0.987, 0.838, 0.7925], ["O", 0.9404, 0.7875, 0.9576], ["Be", 0.6494, 0.0639, 0.7673], ["Mg", 0.0643, 0.7807, 0.3279], ["O", 0.644, 0.8369, 0.2855], ["O", 0.605, 0.4747, 0.0244], ["O", 0.7196, 0.7113, 0.6231], ["Mg", 0.4027, 0.4039, 0.9728], ["O", 0.8122, 0.6498, 0.4166], ["Be", 0.466, 0.1079, 0.6755], ["O", 0.058, 0.4169, 0.8202], ["Mg", 0.312, 0.8405, 0.2149], ["O", 0.3254, 0.8023, 0.53], ["O", 0.513, 0.694, 0.7241], ["O", 0.216, 0.2452, 0.1847], ["O", 0.1363, 0.1125, 0.732], ["O", 0.4851, 0.1351, 0.3235], ["O", 0.929, 0.2368, 0.6986], ["O", 0.2797, 0.3426, 0.8556], ["Mg", 0.1119, 0.0415, 0.9504], ["O", 0.1921, 0.4453, 0.2954], ["Mg", 0.6114, 0.0985, 0.4706], ["O", 0.9978, 0.0407, 0.4993], ["Mg", 0.6425, 0.4653, 0.1996], ["O", 0.3497, 0.6767, 0.2416], ["Mg", 0.3601, 0.4864, 0.294], ["Be", 0.0997, 0.0832, 0.4191], ["Mg", 0.6759, 0.753, 0.436], ["O", 0.1856, 0.8877, 0.3192], ["O", 0.2891, 0.4621, 0.0931], ["O", 0.2857, 0.0724, 0.9365], ["O", 0.2642, 0.6781, 0.7662], ["Be", 0.4484, 0.0233, 0.2361], ["O", 0.6095, 0.2787, 0.4863], ["O", 0.9117, 0.9196, 0.6684], ["O", 0.4086, 0.9835, 0.6975], ["O", 0.7511, 0.0903, 0.3335], ["O", 0.1289, 0.902, 0.8538], ["Mg", 0.7418, 0.882, 0.6279], ["Be", 0.7117, 0.3048, 0.4072], ["O", 0.0028, 0.7727, 0.4945], ["Be", 0.5265, 0.2717, 0.3573], ["O", 0.0255, 0.6785, 0.7658], ["Mg", 0.9705, 0.625, 0.916], ["O", 0.9689, 0.473, 0.33], ["Be", 0.9456, 0.9076, 0.5326], ["Be", 0.4754, 0.6425, 0.2032], ["Be", 0.1491, 0.6633, 0.8185], ["O", 0.7113, 0.2039, 0.035], ["O", 0.5996, 0.4992, 0.6126], ["O", 0.7423, 0.3277, 0.7852], ["Mg", 0.4773, 0.529, 0.7578], ["Be", 0.3778, 0.3424, 0.7429], ["Mg", 0.8376, 0.1046, 0.9702], ["O", 0.0467, 0.1219, 0.2996], ["Mg", 0.9006, 0.1391, 0.3868], ["O", 0.0717, 0.4015, 0.0978], ["Mg", 0.3961, 0.1905, 0.8656], ["Mg", 0.2788, 0.6527, 0.6002], ["Mg", 0.3769, 0.9432, 0.0165], ["O", 0.6496, 0.3204, 0.2864], ["Be", 0.5519, 0.8976, 0.3652], ["Mg", 0.2258, 0.1889, 0.6037], ["O", 0.3358, 0.5559, 0.4552], ["Mg", 0.7381, 0.2039, 0.202], ["Mg", 0.3612, 0.7228, 0.895], ["Mg", 0.1824, 0.4387, 0.6986], ["O", 0.4275, 0.9074, 0.3242], ["O", 0.4091, 0.3411, 0.379]]}, "structure_after_r2scan": {"lattice_angstrom": [[11.601, 0.007, -0.026], [0.007, 11.618, -0.079], [-0.026, -0.079, 11.237]], "sites_fractional": [["Mg", 0.753, 0.5705, 0.5923], ["Be", 0.9005, 0.3409, 0.326], ["O", 0.5459, 0.7295, 0.4824], ["O", 0.0717, 0.9589, 0.0814], ["Mg", 0.97, 0.3663, 0.5485], ["Mg", 0.8882, 0.5784, 0.308], ["Be", 0.5148, 0.9622, 0.8162], ["Mg", 0.9061, 0.428, 0.0919], ["O", 0.8373, 0.9615, 0.0418], ["O", 0.5445, 0.5538, 0.2881], ["O", 0.0027, 0.1747, 0.9674], ["Mg", 0.9629, 0.0818, 0.6804], ["O", 0.9244, 0.8738, 0.2422], ["O", 0.354, 0.4272, 0.6371], ["O", 0.1412, 0.5485, 0.5657], ["O", 0.8339, 0.2859, 0.433], ["O", 0.5404, 0.0933, 0.8602], ["Mg", 0.31, 0.2018, 0.3351], ["Mg", 0.4717, 0.8538, 0.6051], ["Mg", 0.6058, 0.8389, 0.093], ["Be", 0.8592, 0.7596, 0.4686], ["O", 0.6352, 0.9344, 0.7504], ["Be", 0.5806, 0.6709, 0.6138], ["O", 0.4492, 0.2459, 0.0271], ["Mg", 0.0049, 0.6263, 0.6001], ["O", 0.3695, 0.199, 0.6922], ["Mg", 0.2333, 0.4359, 0.4784], ["Mg", 0.6378, 0.3301, 0.92], ["O", 0.1369, 0.3213, 0.5719], ["Be", 0.1932, 0.3863, 0.1771], ["Mg", 0.6353, 0.7801, 0.8154], ["O", 0.5928, 0.1376, 0.6457], ["O", 0.8183, 0.8842, 0.4697], ["Be", 0.079, 0.5106, 0.313], ["Mg", 0.3952, 0.7155, 0.4054], ["Mg", 0.2929, 0.6294, 0.0637], ["Mg", 0.3151, 0.1672, 0.0879], ["O", 0.5217, 0.989, 0.1242], ["Be", 0.5278, 0.5772, 0.0058], ["Mg", 0.2549, 0.9944, 0.7731], ["Mg", 0.7398, 0.6056, 0.0312], ["Be", 0.8101, 0.2318, 0.7488], ["Mg", 0.5671, 0.1214, 0.03], ["O", 0.5599, 0.6739, 0.0913], ["Mg", 0.7737, 0.9185, 0.3056], ["Be", 0.8343, 0.8384, 0.983], ["Mg", 0.1232, 0.8122, 0.9986], ["O", 0.886, 0.2892, 0.2008], ["O", 0.4857, 0.8647, 0.9081], ["O", 0.894, 0.4997, 0.6297], ["Mg", 0.1469, 0.0094, 0.2241], ["O", 0.0411, 0.6294, 0.2727], ["O", 0.7889, 0.5299, 0.1808], ["Be", 0.9456, 0.9299, 0.1228], ["O", 0.4963, 0.3607, 0.8054], ["O", 0.587, 0.9406, 0.5007], ["O", 0.4213, 0.5796, 0.9299], ["Mg", 0.4729, 0.4543, 0.4954], ["O", 0.2247, 0.0967, 0.4557], ["Mg", 0.6015, 0.3138, 0.6655], ["Mg", 0.1631, 0.4462, 0.9631], ["Mg", 0.287, 0.936, 0.4373], ["Mg", 0.8863, 0.4296, 0.7867], ["Mg", 0.0416, 0.2317, 0.1472], ["O", 0.7842, 0.111, 0.7904], ["O", 0.2915, 0.8019, 0.0421], ["O", 0.7222, 0.7679, 0.9697], ["O", 0.8582, 0.5132, 0.9444], ["O", 0.3163, 0.0274, 0.189], ["Mg", 0.0631, 0.2568, 0.8204], ["O", 0.1498, 0.628, 0.9574], ["Mg", 0.9981, 0.8333, 0.7864], ["O", 0.9509, 0.7826, 0.9537], ["Be", 0.6532, 0.0726, 0.7605], ["Mg", 0.0446, 0.7856, 0.3289], ["O", 0.6402, 0.8187, 0.2787], ["O", 0.6017, 0.4687, 0.0191], ["O", 0.7086, 0.7194, 0.6612], ["Mg", 0.4052, 0.4029, 0.9714], ["O", 0.7984, 0.6459, 0.4345], ["Be", 0.466, 0.1052, 0.6786], ["O", 0.0572, 0.4271, 0.8259], ["Mg", 0.3127, 0.8354, 0.2133], ["O", 0.3186, 0.8074, 0.537], ["O", 0.4957, 0.7098, 0.7199], ["O", 0.2136, 0.2468, 0.1897], ["O", 0.1272, 0.1108, 0.7442], ["O", 0.4767, 0.1354, 0.3349], ["O", 0.9305, 0.2544, 0.6986], ["O", 0.277, 0.3475, 0.851], ["Mg", 0.1109, 0.045, 0.9367], ["O", 0.1928, 0.4469, 0.3068], ["Mg", 0.6024, 0.099, 0.4611], ["O", 0.9948, 0.0412, 0.5086], ["Mg", 0.6401, 0.45, 0.1923], ["O", 0.3672, 0.6713, 0.2279], ["Mg", 0.3539, 0.498, 0.2836], ["Be", 0.0924, 0.088, 0.4266], ["Mg", 0.6502, 0.6702, 0.3608], ["O", 0.183, 0.8735, 0.316], ["O", 0.2952, 0.4595, 0.0992], ["O", 0.2883, 0.0729, 0.9386], ["O", 0.2761, 0.6384, 0.7582], ["Be", 0.4487, 0.0173, 0.2485], ["O", 0.5946, 0.3007, 0.4872], ["O", 0.908, 0.9211, 0.6781], ["O", 0.4126, 0.9816, 0.7076], ["O", 0.7409, 0.0843, 0.3289], ["O", 0.1443, 0.894, 0.8462], ["Mg", 0.7258, 0.8874, 0.6131], ["Be", 0.7015, 0.3045, 0.4079], ["O", 0.9885, 0.7714, 0.5022], ["Be", 0.5168, 0.2726, 0.3534], ["O", 0.0434, 0.6758, 0.7599], ["Mg", 0.9812, 0.6197, 0.912], ["O", 0.9728, 0.4411, 0.3684], ["Be", 0.94, 0.9084, 0.5412], ["Be", 0.4949, 0.6439, 0.2032], ["Be", 0.162, 0.6546, 0.8181], ["O", 0.7102, 0.2071, 0.0297], ["O", 0.587, 0.5269, 0.607], ["O", 0.7358, 0.3373, 0.7762], ["Mg", 0.4492, 0.5374, 0.743], ["Be", 0.3723, 0.336, 0.7356], ["Mg", 0.8377, 0.111, 0.9592], ["O", 0.0418, 0.122, 0.3037], ["Mg", 0.8911, 0.1206, 0.3916], ["O", 0.0727, 0.3979, 0.1004], ["Mg", 0.3945, 0.1904, 0.8692], ["Mg", 0.2651, 0.6566, 0.5854], ["Mg", 0.3798, 0.9463, 0.0179], ["O", 0.6402, 0.3098, 0.2813], ["Be", 0.5573, 0.8632, 0.3904], ["Mg", 0.2161, 0.1843, 0.612], ["O", 0.3502, 0.5663, 0.4535], ["Mg", 0.7414, 0.1996, 0.2001], ["Mg", 0.3856, 0.7359, 0.8571], ["Mg", 0.182, 0.4454, 0.702], ["O", 0.4298, 0.8938, 0.3341], ["O", 0.4024, 0.3475, 0.3654]]}, "run_times": ["r²SCAN and HSE06 on the channel's crystal in our DFT code (8 atoms): 8 s on 16 vCPUs (Intel Xeon).", "melt, quench and vibrations of the glass with PET-MAD, 6 runs (140 atoms): 1,816 to 5,240 s each on 4 vCPUs (AMD EPYC, Intel Xeon).", "r²SCAN relaxation of the glass in our DFT code, 6 runs (140 atoms): 173 to 536 s each on 16 vCPUs (AMD EPYC, Intel Xeon).", "levels of the glass in our DFT code, once with HSE06 and twice with dielectric-dependent PBE0, 6 runs (140 atoms): 288 to 560 s each on 16 vCPUs (AMD EPYC, Intel Xeon).", "melt and quench of the insulator on the channel with PET-MAD, 10 runs (308 atoms): 666 to 1,912 s each on 16 vCPUs (AMD EPYC, Intel Xeon).", "r²SCAN relaxation of the stack in our DFT code, 10 runs (404 atoms): 232 to 418 s each on 16 vCPUs (Intel Xeon)."]}